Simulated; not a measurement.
{"formula": "Mg14ZnCoO16", "space_group": "Pmmm", "property": "effective masses", "method": {"name": "r²SCAN+U without spin–orbit coupling or phonons, as the bare bands' conductivity masses, averaged over each edge's carriers at 300 K", "program": "The DFT code and BoltzTraP2 26.3.1"}, "notes": ["A carrier's mass is the harmonic mean over directions.", "The distance to the next band is the least at one k-point, among the states within 0.1 eV of the edge.", "The moments are held in their order, which a real crystal may have lost at 300 K. Another order, even of nearly the same energy, can halve or double a heavy mass.", "Values are capped at 50 mₑ. A heavier mass is only rough, and the interpolation's noise can make it far too light.", "The calculated cell is nearly 32 copies of a smaller one. That folds the bands, so the next band can be the same one, brought from another wavevector.", "These masses can depend strongly on the U, and with the same U two codes differed by a quarter in one of our tests. Real carriers in such a crystal may hop as small polarons, which are left out.", "The remaining notes are on the crystal's structure and ground state.", "In our tests on oxides, the gap in r²SCAN with a U missed measured ones by 0.5 eV on average, and was about as often too wide as too narrow.", "r²SCAN+U can choose the wrong magnetic order, or give one to a crystal that really has none."], "caution": "Some of these results are doubtful; see the notes after them.", "values": {"electron_mass_mₑ": "over 50", "electron_masses_by_direction_mₑ": {"along a": "over 50", "along b": "over 50", "along c": "over 50"}, "electron_density_of_states_mass_mₑ": 19, "effective_density_of_conduction_states_at_300_K_per_cm3": 2.1e+21, "distance_to_the_next_conduction_band_of_its_spin_eV": 0.67, "hole_mass_mₑ": 1.8, "hole_masses_by_direction_mₑ": {"along b": 0.83, "along a": 2.2, "along c": "over 50"}, "hole_density_of_states_mass_mₑ": 3.1, "effective_density_of_valence_states_at_300_K_per_cm3": 1.4e+20, "distance_to_the_next_valence_band_of_its_spin_eV": 0.19}, "structure": {"cell": {"a": 4.212, "b": 8.425, "c": 8.428}, "sites": [["Mg", "1a", 0, 0, 0], ["Mg", "1e", 0, 0.5, 0], ["Mg", "2o", 0.5, 0.25, 0], ["Mg", "2p", 0.5, 0.25, 0.5], ["Mg", "2s", 0.5, 0, 0.2502], ["Mg", "2t", 0.5, 0.5, 0.2503], ["Mg", "4u", 0, 0.2501, 0.2502], ["Zn", "1c", 0, 0, 0.5], ["Co", "1g", 0, 0.5, 0.5], ["O", "1b", 0.5, 0, 0], ["O", "1d", 0.5, 0, 0.5], ["O", "1f", 0.5, 0.5, 0], ["O", "1h", 0.5, 0.5, 0.5], ["O", "2m", 0, 0.25, 0], ["O", "2n", 0, 0.2499, 0.5], ["O", "2q", 0, 0, 0.2467], ["O", "2r", 0, 0.5, 0.2467], ["O", "4v", 0.5, 0.25, 0.2508]], "relaxed_in": "r²SCAN+U (U = 2.3 eV on Co)", "starting_structure": "a calculated one from the Materials Project"}, "ground_state": {"method": "r²SCAN+U", "program": "dft", "energy_above_hull_meV_per_atom": 6, "magnetic_order": "antiferromagnetic"}, "notes_on_the_results": {"notes": ["Electrons: 130 mₑ along a, 260 along b and 800 along c, with a harmonic mean of 240. Their density-of-states mass, with all bands and valleys, is 18.9 mₑ. At the edge's own wavevector, the next band of its spin lies 1.28 eV higher. Among the states within 0.1 eV of the edge, that vertical distance falls to about 0.67 eV.", "Holes: 0.83 mₑ along b, 2.18 along a and 420 along c, with a harmonic mean of 1.80. Their density-of-states mass, with all bands and valleys, is 3.12 mₑ. At the edge's own wavevector, the next band of its spin lies 0.28 eV lower. Among the states within 0.1 eV of the edge, that vertical distance falls to about 0.19 eV."], "on_the_method": {"known_error": "We have no test on magnets or on bands as narrow as its electrons', whose masses depend strongly on the functional and the U, and whose real carriers often hop as small polarons."}}, "run_times": {"this_property": ["r²SCAN+U single point with band energies, 8 runs (64 atoms, 72 k-points, spin-polarised): from 2.0 min (bands at 61 k-points) to 4.9 min (bands at 212 k-points) on 16 vCPUs (AMD EPYC), summing to 31 min.", "BoltzTraP2, band interpolation and Boltzmann transport (64 atoms, 10 bands, 530 irreducible k-points): 8 s on 4 vCPUs (AMD EPYC).", "Together these used 8.3 vCPU-hours."]}}